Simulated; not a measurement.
{"formula": "Cd2OS", "space_group": "Cmc2_1", "property": "band gap under pressure", "method": {"name": "r²SCAN, from cells of slightly less and more volume with the shape and atoms relaxed, at 0 K", "program": "dft", "known_error": "In our tests of r²SCAN on nine mostly stiff crystals without moments, the gap's dE/d ln V was on average 1.0 eV from the measured one and its dE/dP 7 meV per GPa, though a soft crystal's error per GPa can be many times that."}, "notes": ["The remaining notes are on the crystal's structure and ground state.", "The gap of an oxide of Zn, Cd, In or tetravalent Sn in r²SCAN is often half the real one."], "caution": "The crystal's structure or ground state is in some doubt; see the notes after the results.", "values": {"gap_slope_with_pressure_meV_per_GPa": 29.3, "gap_slope_with_log_volume_eV": -2.28, "least_direct_gap_slope_with_log_volume_eV": -3.16, "hydrostatic_bulk_modulus_GPa": 77.8}, "structure": {"cell": {"a": 3.66, "b": 13.643, "c": 6.087}, "sites": [["Cd", "4a", 0, 0.0644, 0], ["Cd", "4a", 0, 0.3306, 0.0594], ["O", "4a", 0, 0.0795, 0.6419], ["S", "4a", 0, 0.3188, 0.6351]], "relaxed_in": "r²SCAN", "starting_structure": "a calculated one from the Open Quantum Materials Database"}, "ground_state": {"method": "r²SCAN", "program": "dft", "energy_above_hull_meV_per_atom": 94, "band_gap_eV": 0.48, "magnetic_order": "none"}, "notes_on_the_results": {"notes": ["With 2% less and more volume (steps of 0.02 in ln V), and the shape and atoms relaxed, the pressure changes by +1.59 and −1.52 GPa, which is a bulk modulus of 77.8 GPa. Each 1% of volume changes a by 0.25%, b by 0.09% and c by 0.66%.", "The r²SCAN gap changes by +44 meV when squeezed and by −47 meV when stretched, so dE/d ln V is −2.28 eV and dE/dP is 29.3 meV per GPa.", "The least direct gap changes by +63 meV when squeezed and by −64 meV when stretched, so its dE/d ln V is −3.16 eV and its dE/dP is 40.7 meV per GPa.", "The remaining notes are on the crystal's structure and ground state.", "Another structure of this formula, one from Alexandria in space group I-42d, lies 22 meV per atom below the crystal."]}, "run_times": {"this_property": ["r²SCAN relaxation in a fixed cell, 8 runs (8 atoms, 240 k-points): from 7 s (2 steps) to 17 s (4 steps) on 16 vCPUs (Intel Xeon), summing to 1.8 min.", "r²SCAN single point with band energies, 3 runs (8 atoms, 160 k-points, bands at 50 k-points): 13 to 18 s each on 4 vCPUs (Intel Xeon), summing to 49 s.", "Together these used 31 vCPU-minutes."]}}